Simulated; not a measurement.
{"formula": "Ti2V5Mo2", "space_group": "C2/m", "property": "Bader charges", "method": {"name": "r²SCAN, with Bader's analysis of the density", "program": "our DFT code", "known_error": "In our tests on over 100 crystals, our DFT code's and VASP's mean charges of an element differed by 0.01 e in the median, and by about 0.3 e at most, in perchlorates, where our DFT code's match a calculation with all the electrons."}, "notes": ["Sites are numbered by element in the order of the structure's list, and are given only where an element's atoms differ by 0.05 e or more.", "A Bader charge is not an oxidation state: in a salt it's usually smaller, and in an alloy it also counts how the atoms share the space.", "Our own script averages the atoms' charges, and gives any maximum of the density on a bond between two like atoms of a non-metal or metalloid to those atoms.", "Electrons between the atoms, as in an electride, count as an atom's unless the density has a maximum there.", "The remaining notes are on the crystal's structure and ground state.", "r²SCAN can give a metal moments that are too large, or that the real one lacks, and can choose the wrong order.", "r²SCAN's large moments on V made several metals' volumes over 5% too large in our tests."], "caution": "The crystal's structure or ground state is in some doubt; see the notes after the results.", "values": {"mean_charges_e": {"Ti": 0.89, "V": 0.0, "Mo": -0.9}, "charges_of_unlike_sites_e": {"V1": 0.4, "V2": -0.31, "V3": 0.12}, "mean_basin_volumes_Å3": {"Ti": 11.7, "V": 14.4, "Mo": 19.2}}, "structure": {"cell": {"a": 9.745, "b": 3.091, "c": 9.285, "beta": 107.05}, "sites": [["Ti", "4i", 0.0019, 0, 0.3327], ["V", "2a", 0, 0, 0], ["V", "4i", 0.3255, 0, 0.4415], ["V", "4i", 0.3265, 0, 0.7808], ["Mo", "4i", 0.3334, 0, 0.1078]], "relaxed_in": "r²SCAN", "starting_structure": "a calculated one from the Alexandria database"}, "ground_state": {"method": "r²SCAN", "program": "our DFT code", "energy_above_hull_meV_per_atom": 39, "magnetic_order": "antiferromagnetic"}, "notes_on_the_results": {"notes": ["The remaining notes are on the crystal's structure and ground state.", "In its magnetic order, a distortion strains the crystal by up to 0.9% and shifts atoms by up to 0.01 Å, which is averaged out in the structure that is given."]}, "run_times": {"this_property": ["Our DFT code, r²SCAN single point with Bader charges (18 atoms, 400 k-points, spin-polarised): 2.5 min on 16 vCPUs (AMD EPYC)."]}}